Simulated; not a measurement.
{"formula": "LiZnAsO4·H2O", "space_group": "Pna2_1", "property": "electronic permittivity and Born charges", "method": {"name": "HSE06 perturbation theory, with the ions held, on the structure from r²SCAN", "program": "dft", "known_error": "In our tests of HSE06 on 19 crystals without moments, the electronic permittivity was typically 2% from the measured one, and at worst 35% too low, but no tested crystal was molecular or hydrogen-bonded."}, "notes": ["The indices and the reflectance, at normal incidence, hold well below the gap and above the vibrations, and the polarisability is by Clausius and Mossotti's relation. A single permittivity is a mean over directions, and the single index and the reflectance follow from the mean electronic permittivity. The principal indices are listed lowest first, and the birefringence is their spread.", "Tensors have x along a and y in the plane of a and b, and a Born tensor is that of the atom at its site's listed position, with a row for each direction of the field. An element's sites are numbered in the structure's order.", "The structure's stability wasn't tested in HSE06.", "The remaining notes are on the crystal's structure and ground state.", "The gap in r²SCAN is typically 20 to 30% too narrow, by our tests."], "structure": {"cell": {"a": 11.032, "b": 8.221, "c": 5.098}, "sites": [["Li", "4a", 0.1827, 0.1737, 0], ["Zn", "4a", 0.1222, 0.3685, 0.499], ["H", "4a", 0.0167, 0.9609, 0.3431], ["H", "4a", 0.035, 0.8312, 0.5677], ["As", "4a", 0.1674, 0.5828, 0.9945], ["O", "4a", 0.0182, 0.0838, 1.0028], ["O", "4a", 0.0418, 0.6842, 0.9034], ["O", "4a", 0.1639, 0.3923, 0.867], ["O", "4a", 0.183, 0.5665, 0.3239], ["O", "4a", 0.2115, 0.1803, 0.3694]], "relaxed_in": "r²SCAN", "starting_structure": "a measured one from the Crystallography Open Database"}, "values": {"electronic_permittivity": 2.53, "refractive_index": 1.59, "principal_refractive_indices": [1.575, 1.588, 1.609], "birefringence": 0.034, "reflectance_below_the_gap": 0.052, "electronic_polarisability_Å3_per_formula_unit": 9.32, "electronic_permittivity_tensor": [[2.52, 0, 0], [0, 2.48, 0], [0, 0, 2.59]], "born_charges_e": [{"site": "Li", "mean": 1.06, "tensor": [[1.02, -0.1, 0.03], [-0.11, 1.06, -0.08], [-0.12, 0.04, 1.11]]}, {"site": "Zn", "mean": 2.12, "tensor": [[2.21, -0.21, 0.02], [-0.13, 2.02, 0.23], [-0.03, -0.28, 2.14]]}, {"site": "H1", "mean": 0.53, "tensor": [[0.36, 0.08, 0.02], [0.08, 0.55, -0.2], [0.01, -0.18, 0.68]]}, {"site": "H2", "mean": 0.5, "tensor": [[0.34, -0.03, 0.1], [-0.01, 0.58, -0.18], [0.06, -0.15, 0.58]]}, {"site": "As", "mean": 3.29, "tensor": [[3.42, -0.04, -0.04], [0.44, 3.08, -0.33], [0.14, 0.32, 3.37]]}, {"site": "O1", "mean": -0.98, "tensor": [[-0.8, -0.12, 0.09], [-0.13, -1.03, -0.06], [0.06, -0.09, -1.13]]}, {"site": "O2", "mean": -1.58, "tensor": [[-2.31, 0.31, -0.12], [0.15, -1.21, 0.21], [-0.11, 0.06, -1.22]]}, {"site": "O3", "mean": -1.64, "tensor": [[-1.09, 0.06, -0.09], [-0.04, -1.97, -0.38], [-0.13, -0.49, -1.86]]}, {"site": "O4", "mean": -1.62, "tensor": [[-1.2, -0.16, -0.03], [-0.24, -1.38, 0.34], [-0.09, 0.32, -2.28]]}, {"site": "O5", "mean": -1.68, "tensor": [[-1.94, 0.76, -0.25], [0.84, -1.7, 0.12], [-0.13, 0.04, -1.39]]}]}, "ground_state": {"method": "r²SCAN", "program": "dft", "energy_above_hull_meV_per_atom": 15, "magnetic_order": "none"}, "run_times": {"this_property": ["HSE06 single point (40 atoms, 8 k-points): 44 s on 16 vCPUs (Intel Xeon).", "HSE06 DFPT permittivity and Born charges with their ground state (40 atoms, 8 k-points, further k-points of its own for the field's response): 3.8 min on 16 vCPUs (Intel Xeon).", "Together these used 72 vCPU-minutes."]}}